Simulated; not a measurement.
{"formula": "SrAgScSe3", "space_group": "C2/m", "property": "relaxed structure and formation energy", "method": {"name": "r²SCAN", "program": "dft", "known_error": "On compounds other than oxides and halides in our tests, it missed measured formation enthalpies by 0.06 eV per atom and volumes by 1.6% on average. Its competing phases and elements may have used any of our builds. Put on one zero, their energies agreed within 0.13 meV per atom in nine of ten, but about one magnetic run in fifty ended in another state."}, "notes": ["A learned potential took the relaxation's first steps, and DFT finished it. No distortion of lower symmetry was looked for, except any that an order of spins or orbitals brings, so the crystal may be unstable against one.", "The hull is built from a list of measured and predicted phases of these elements, in the same method. Most of those were relaxed by a learned potential and then loosely by DFT, which in a few left the potential's cell as it was.", "In our tests the cohesive energies of 22 transition metals missed by 0.4 eV per atom on average, and a compound carries its elements' errors in proportion.", "A label such as Se1 counts that element's sites, in the structure's order.", "Our list of phases has no other structure of this formula, so none was compared.", "r²SCAN puts Cu's and Ag's filled d levels too high, so such a compound's gap is typically 0.6 to 1.1 eV too narrow, and can close."], "caution": "Some of these results are doubtful; see the notes after them.", "values": {"formation_energy_eV_per_atom": -1.62, "energy_above_hull_meV_per_atom": 37, "cohesive_energy_eV_per_atom": 4.33, "band_gap_eV": 0.63, "gap_is_direct": false, "least_direct_gap_eV": 0.72, "density_g_per_cm3": 5.36, "volume_Å3_per_atom": 24.63, "magnetic_order": "none", "dimensions_of_bonding": 3, "is_polar": false, "nearest_neighbours_Å": {"Ag–Se": 2.61, "Sc–Se": 2.74, "Sr–Se": 3.05}, "neighbours": {"Ag": "5 Se (4 at 2.61 to 2.70 and 1 at 3.46 Å)", "Sr": "7 Se at 3.05 to 3.27 Å", "Sc": "6 Se at 2.74 to 2.87 Å [ScSe₆ octahedron, angles 84 to 97°]", "Se1": "2 Ag at 2.61 Å (180° apart) and 4 Sr at 3.05 Å", "Se2": "4 Ag at 2.68 Å and 2 Sc at 2.87 Å", "Se3": "3 Sc (2 at 2.74 and 1 at 2.75 Å), 2 Sr at 3.20 Å and 1 Ag at 3.46 Å", "Se4": "1 Ag at 2.70 Å, 2 Sc at 2.76 Å and 3 Sr (1 at 3.17 and 2 at 3.27 Å)"}, "shortest_distances_of_other_pairs_Å": {"Ag–Sc": 3.53, "Ag–Ag": 3.54, "Ag–Sr": 3.82}, "lowest_mixture_of_other_formulas": [{"formula": "SrSc2Se4", "space_group": "Pnma", "share_of_atoms": 0.583, "formation_energy_eV_per_atom": -2.106, "structure_is_by_analogy": true}, {"formula": "Ag2Se", "space_group": "P2_12_12_1", "share_of_atoms": 0.25, "formation_energy_eV_per_atom": -0.132, "structure_is_from": "the Materials Project"}, {"formula": "SrSe", "space_group": "Fm-3m", "share_of_atoms": 0.167, "formation_energy_eV_per_atom": -2.376, "structure_is_from": "the Materials Project"}], "energy_above_that_mixture_meV_per_atom": 37}, "structure": {"cell": {"a": 17.637, "b": 4.015, "c": 8.555, "beta": 102.65}, "sites": [["Ag", "4i", 0.0267, 0, 0.712], ["Sr", "4i", 0.3663, 0, 0.9274], ["Sc", "4i", 0.3335, 0, 0.415], ["Se", "2a", 0, 0, 0], ["Se", "2d", 0, 0.5, 0.5], ["Se", "4i", 0.1745, 0, 0.3711], ["Se", "4i", 0.1831, 0, 0.8108]], "relaxed_in": "r²SCAN", "before_relaxation": {"source": "a calculated one from the Open Quantum Materials Database", "space_group": "C2/m", "cell": {"a": 17.664, "b": 4.02, "c": 8.557, "beta": 102.35}, "sites": [["Ag", "4i", 0.0294, 0, 0.7125], ["Sr", "4i", 0.3668, 0, 0.9263], ["Sc", "4i", 0.3333, 0, 0.4138], ["Se", "2a", 0, 0, 0], ["Se", "2d", 0, 0.5, 0.5], ["Se", "4i", 0.1745, 0, 0.372], ["Se", "4i", 0.1845, 0, 0.8132]]}}, "notes_on_the_results": {"notes": ["With a gap as narrow as this crystal's, r²SCAN can put the wrong valley lowest, as it does in Ge.", "Through its 5 Se, Ag shares edges with 1 Ag, 4 Sr and 4 Sc, and corners with 5 Ag (Ag–Se–Ag 97 to 180°), 1 Sr and 1 Sc. Through its 7 Se, Sr shares faces with 2 Sr, edges with 4 Ag, 3 Sr and 4 Sc, and corners with 1 Ag, 2 Sr and 4 Sc. Through its 6 Se, Sc shares edges with 4 Ag, 4 Sr and 4 Sc, and corners with 1 Ag, 4 Sr and 1 Sc (Sc–Se–Sc 180°).", "The formation energy is relative to fcc Ag, fcc Sr (ferromagnetic in r²SCAN, unlike the real metal; the moments lower that metal by about 8 meV per Sr atom), hcp Sc (ferromagnetic in r²SCAN, unlike the real metal; the moments lower that metal by about 40 meV per Sc atom) and trigonal Se.", "No moments survive from a start with parallel spins.", "The band gap is indirect, from Γ to the zone-boundary point k = (1, 0, 0). The least direct gap lies at the zone-boundary point k = (1, 0, 0). Here k is in the reciprocal axes of the conventional cell."]}, "run_times": {"relaxation_and_ground_state": ["The learned potential PET-MAD, first guess at the structure, which DFT may not use (12 atoms): 11 s on 4 vCPUs (Intel Xeon).", "r²SCAN single point, 2 runs (12 atoms): 19 s (36 k-points, spin-polarised) and 26 s (162 k-points) on 4 vCPUs (AMD EPYC).", "r²SCAN single point (12 atoms, 192 k-points): 12 s on 16 vCPUs (AMD EPYC).", "r²SCAN relaxation (12 atoms, 80 k-points, 5 steps): 15 s on 16 vCPUs (AMD EPYC).", "r²SCAN single point with band energies, 2 runs (12 atoms, 96 k-points): 9 s (bands at 33 k-points) and 23 s (bands at 157 k-points) on 16 vCPUs (AMD EPYC).", "Together these used 19 vCPU-minutes."]}}